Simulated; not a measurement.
{"formula": "KAlO2", "space_group": "Pbca", "property": "spin–orbit splittings at the band edges", "method": {"name": "r²SCAN with spin–orbit coupling", "program": "dft", "known_error": "In our tests on 11 semiconductors with no atom heavier than tellurium, r²SCAN's split-off energies were typically 5% under the measured ones (in Carrier and Wei, arXiv:cond-mat/0403409), while its gaps are usually too narrow, and its spin splittings have had only one test against measurement (Sakano et al., arXiv:1205.3005)."}, "notes": ["The bands, and so the gap, were made self-consistent with spin–orbit coupling, with no atom moved.", "The crystal has an inversion, which with time reversal keeps every level twofold, so no band's spins are split.", "The remaining notes are on the crystal's structure and ground state.", "The gap in r²SCAN is typically 20 to 30% too narrow, by our tests."], "structure": {"cell": {"a": 5.418, "b": 10.884, "c": 15.468}, "sites": [["K", "8c", 0.2018, 0.2386, 0.1851], ["K", "8c", 0.246, 0.0101, 0.562], ["Al", "8c", 0.2179, 0.2378, 0.4364], ["Al", "8c", 0.2437, 0.0076, 0.8115], ["O", "8c", 0.0508, 0.5162, 0.2216], ["O", "8c", 0.073, 0.7132, 0.0163], ["O", "8c", 0.1747, 0.5968, 0.3949], ["O", "8c", 0.1965, 0.1576, 0.8504]], "relaxed_in": "r²SCAN", "starting_structure": "a measured one from the Crystallography Open Database"}, "values": {"r²SCAN_gap_without_the_coupling_eV": 4.92, "r²SCAN_gap_with_the_coupling_eV": 4.92, "valence_top_at": "Γ", "conduction_bottom_at": "Γ", "valence_spin_splitting_meV": 0, "valence_spin_splitting_coefficient_α_eV_Å": 0, "conduction_spin_splitting_meV": 0, "conduction_spin_splitting_coefficient_α_eV_Å": 0}, "ground_state": {"method": "r²SCAN", "program": "dft", "energy_above_hull_meV_per_atom": 0, "magnetic_order": "none"}, "notes_on_the_results": {"notes": ["Without the coupling, neither edge is a threefold level that lies clear of the other bands, so no split-off energy is given."]}, "run_times": {"this_property": ["r²SCAN+SOC single point with band energies (64 atoms, 12 k-points, with a search for the band edges over many further k-points): 36 s on 16 vCPUs (AMD EPYC)."]}}